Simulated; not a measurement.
{"formula": "Cd2P2O7", "space_group": "P-1", "property": "surface energy and band edges", "of": {"face": "(0 1 0)", "termination": "half a plane of O, with O at 0.41 Å beneath it as cut"}, "method": {"name": "r²SCAN on a slab, with HSE06 for the band edges that are marked so", "program": "dft", "known_error": "In our tests on ten faces, ionisation energies were on average 0.4 eV off in HSE06 and 0.8 in r²SCAN, and up to 1.1 and 1.7 too low (MgO), and seven faces' affinities 0.3 and 0.4 eV off on average, and up to 0.9 and 1.2; the surface energy is untested."}, "notes": ["The band edges are the crystal's own, and leave out the face's states in the gap.", "The cut leaves half of one plane on each side, and a face that ends in a whole plane can have very different values.", "The cut breaks 14.7 Cd–O (2.27 to 2.64 Å) bonds per nm², for the two new faces together.", "The slab is bare and stoichiometric. A learned potential (PET-OMat) chose its cut and starting positions, from which r²SCAN relaxed it, with its middle held. A reconstruction may have been missed.", "The remaining notes are on the crystal's structure and ground state.", "The gap in r²SCAN is typically 20 to 30% too narrow, by our tests."], "values": {"surface_energy_J_per_m2": 0.58, "ionisation_energy_eV": 7.98, "electron_affinity_eV": 4.41, "ionisation_energy_hse06_eV": 8.8, "electron_affinity_hse06_eV": 4.05, "gap_at_face_eV": 3.24, "filled_surface_states_above_valence_top_eV": 0.32, "tensile_surface_stress_averaged_over_directions_N_per_m": 1.2, "outer_atoms_move_out_from_slab_middle_A": {"O": -0.07}}, "structure": {"cell": {"a": 6.623, "b": 6.655, "c": 6.799, "alpha": 84.23, "beta": 64.85, "gamma": 82.2}, "sites": [["Cd", "2i", 0.1182, 0.1616, 0.2511], ["Cd", "2i", 0.2746, 0.3606, 0.6613], ["P", "2i", 0.2369, 0.6598, 0.2451], ["P", "2i", 0.3616, 0.8649, 0.8096], ["O", "2i", 0.0712, 0.8355, 0.3643], ["O", "2i", 0.1008, 0.5059, 0.2157], ["O", "2i", 0.2108, 0.7432, 0.7653], ["O", "2i", 0.2578, 0.0797, 0.8855], ["O", "2i", 0.3925, 0.568, 0.3492], ["O", "2i", 0.4006, 0.1377, 0.3676], ["O", "2i", 0.4035, 0.7476, 0.0137]], "relaxed_in": "r²SCAN", "starting_structure": "a calculated one from the Materials Project", "slab": {"atoms": 66, "thickness_A": 19.8, "surface_cell": {"a": 6.62, "b": 6.8, "gamma": 115.1}}}, "ground_state": {"method": "r²SCAN", "program": "dft", "energy_above_hull_meV_per_atom": 0, "magnetic_order": "none"}, "run_times": {"this_property": ["The learned potential PET-OMat, first guess at the structure, which DFT may not use (22 atoms): 14 s on 4 vCPUs (Intel Xeon).", "The learned potential PET-OMat, screening and relaxations of candidate slabs, 3 runs (at most 128 atoms): from 2.8 min (1 face) to 8.7 min (16 faces) on 16 vCPUs, summing to 14 min.", "r²SCAN relaxation in a fixed cell, 4 runs (9 k-points, cell with vacuum): from 24 s (44 atoms, 7 steps) to 37 s (66 atoms, 6 steps) on 16 vCPUs (AMD EPYC), summing to 2.1 min.", "r²SCAN single point, 5 runs (cell with vacuum): from 16 s (66 atoms, 4 k-points) to 40 s (66 atoms, 16 k-points) on 16 vCPUs (AMD EPYC), summing to 1.9 min.", "r²SCAN single point, 2 runs (44 atoms, 4 k-points, cell with vacuum): 27 to 28 s each on 4 vCPUs (AMD EPYC).", "r²SCAN single point, 4 runs: from 6 s (22 atoms, 72 k-points) to 46 s (110 atoms, 12 k-points, cell with vacuum) on 16 vCPUs (AMD EPYC), summing to 88 s.", "r²SCAN single point (22 atoms, 48 k-points): 20 s on 4 vCPUs (Intel Xeon Platinum 8488C).", "r²SCAN single point with band energies, 3 runs (cell with vacuum): from 46 s (66 atoms, 12 k-points, bands at 20 k-points) to 99 s (110 atoms, 12 k-points, bands at 17 k-points) on 16 vCPUs (AMD EPYC), summing to 3.2 min.", "r²SCAN single point with band energies (22 atoms, 3×3×3 k-mesh, bands at 1 k-point): 11 s on 4 vCPUs (AMD EPYC).", "HSE06 single point with band energies (22 atoms, 3×3×3 k-mesh, bands at 1 k-point): 15 s on 16 vCPUs (AMD EPYC).", "HSE06 single point, 3 runs (4 k-points, cell with vacuum): from 25 s (44 atoms) to 76 s (66 atoms) on 16 vCPUs (AMD EPYC), summing to 2.3 min.", "r²SCAN relaxation in a fixed cell (66 atoms, 6 k-points, cell with vacuum, 7 steps): 58 s on 4 vCPUs (AMD EPYC 9R45).", "r²SCAN relaxation in a fixed cell (110 atoms, 6 k-points, cell with vacuum, 9 steps): 58 s on 16 vCPUs (AMD EPYC).", "r²SCAN single point with band energies (22 atoms, 36 k-points, bands at 1 k-point): 14 s on 4 vCPUs (Intel Xeon Platinum 8488C).", "Together these used 7.3 vCPU-hours.", "These runs were for 3 cuts of its faces together."]}}